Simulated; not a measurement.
{"formula": "YIrO4", "space_group": "P2_1/c", "property": "magnetic ground state among collinear orders", "method": {"name": "r²SCAN", "program": "The DFT code, and the DFT code for spin–orbit coupling, in r²SCAN's locally collinear form", "known_error": "On insulators without a U in our tests, it told rightly whether a magnet has a net moment or is an antiferromagnet in 124 of 135, missed measured ordered moments by 0.4 μB on average, and gave an order to 9 of 22 that really have none. Its competing phases and elements may have used one too. Put on one zero, their energies agreed within 0.13 meV per atom in nine of ten, but about one magnetic run in fifty ended in another state."}, "notes": ["The moments are spins alone, and a site's is that within a sphere whose radius is about 0.4 of its atom's shortest bond. That holds only a third to three quarters of a 4d or 5d ion's spin.", "A label such as O1 counts that element's sites, in the structure's order.", "The values with spin–orbit coupling rest on a further run, with no atom moved and the spins started along c. All the others leave it out.", "The ground state's two gaps alone don't show whether spin–orbit coupling has inverted the bands.", "The magnetic orders were compared without spin–orbit coupling, which is strong on Ir, and can change which is lowest."], "caution": "Some of these results are doubtful; see the notes after them.", "structure": {"cell": {"a": 7.524, "b": 5.334, "c": 7.335, "beta": 98.94}, "sites": [["Y", "4e", 0.1523, 0.2205, 0.392], ["Ir", "4e", 0.338, 0.7292, 0.1995], ["O", "4e", 0.1121, 0.5257, 0.1764], ["O", "4e", 0.1873, 0.0122, 0.1205], ["O", "4e", 0.3328, 0.6228, 0.9445], ["O", "4e", 0.4399, 0.0976, 0.8049]], "relaxed_in": "r²SCAN", "starting_structure": "a calculated one from the Alexandria database"}, "values": {"magnetic_order": "antiferromagnetic", "kind_of_order_is_decided_in_this_method": true, "net_moment_μB_per_formula_unit": 0.0, "site_moments_μB": {"Ir": [0.71, -0.71], "O1": [0.06, -0.06], "O2": [0.12, -0.12], "O4": [0.29, -0.29]}, "with_spin_orbit": {"sizes_of_spin_moments_μB": {"Ir": 0.58, "O": {"from": 0.01, "to": 0.25}}}, "without_it_on_the_same_k_points": {"sizes_of_spin_moments_μB": {"Ir": 0.71, "O": {"from": 0.01, "to": 0.29}}}, "list_of_orders": [{"order": "the ground state's order (spins opposed in none of the Ir–Ir pairs at 3.62 Å, all at 3.69 Å, none at 5.88 Å and all at 5.97 Å)", "energy_meV_per_magnetic_atom": -31}, {"order": "spins opposed in none of the Ir–Ir pairs at 3.62 Å, all at 3.69 Å, all at 5.88 Å and none at 5.97 Å", "energy_meV_per_magnetic_atom": -28}, {"order": "spins opposed in half of the Ir–Ir pairs at 3.62 Å, half at 3.69 Å, half at 5.88 Å and all at 5.97 Å", "energy_meV_per_magnetic_atom": -2.4}, {"order": "spins opposed in half of the Ir–Ir pairs at 3.62 Å, half at 3.69 Å, half at 5.88 Å and none at 5.97 Å", "energy_meV_per_magnetic_atom": -2.3}, {"order": "parallel spins", "energy_meV_per_magnetic_atom": 0}, {"order": "spins opposed in all of the Ir–Ir pairs at 3.62 Å, none at 3.69 Å, all at 5.88 Å and all at 5.97 Å", "energy_meV_per_magnetic_atom": 25}]}, "ground_state": {"method": "r²SCAN", "program": "The DFT code, and the DFT code for spin–orbit coupling, in r²SCAN's locally collinear form", "energy_above_hull_meV_per_atom": 11}, "notes_on_the_results": {"notes": ["By their coarse meshes of k-points, the list's energies can be several meV off.", "In a separate calculation of its elastic constants at 0 K, a strain lowered the structure's energy, so it came out mechanically unstable. These values are for it undistorted.", "Spins are parallel out to 3.61 Å, and opposed in all of the Ir–Ir pairs at 3.67 Å and in all at 4.76 Å. The spins form alternating (111) layers, 1.6 to 1.9 Å apart.", "This is the lowest state found from 15 collinear starts. The list's distances and energies, per Ir, are from rougher runs with fewer k-points, on the structure relaxed from parallel spins. With the two compared states relaxed and with the full k-points, this state lies 41 meV per Ir below parallel spins. The list leaves out further states, from −2.1 up.", "Without a U, the gap in r²SCAN of a compound with moments on an open d shell can be several times too narrow.", "By the formula's charges, its Ir has four 5d electrons, and in an octahedron spin–orbit coupling usually leaves such an ion with no moment (J = 0). So the real crystal may well have no moments on Ir, and no order of them. In our tests K₂OsBr₆ and Ba₂YIrO₆ kept their moments even with the coupling, though both are really non-magnetic (Warzanowski et al., doi:10.1103/PhysRevB.108.125120, 2023; and Hammerath et al., arXiv:1707.06027, 2017).", "The two runs' gaps are 0.16 eV with the coupling and 0.19 eV without it. The gap with the coupling is given as it stands, so its difference from the ground state's own gap includes the change of PAW data. The run with the coupling was started afresh, and also from larger moments. The starts ended within 0.1 meV per atom of each other, and the first is given. The spins' common axis was held where it started, and another may be lower in energy.", "With spin–orbit coupling, Ir's spin density can point many ways within each atom, and r²SCAN has no unique form for that. The run with it takes the locally collinear form, which follows the spin's direction at each point. The gap and Ir's spin can depend strongly on that choice, and on the code. The projected form, which is the DFT code's default and takes only the spin along one axis, tends to give narrower gaps, and the multicollinear form wider ones. None is known to be the most accurate.", "The integral of the spin density's size, whatever its direction, is 1.39 μB per formula unit with the coupling and 1.65 without it."]}}